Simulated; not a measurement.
{"formula": "WS2", "space_group": "P6_3/mmc", "property": "a dopant's or impurity's charge states, levels and formation energy", "of": {"defect": "C on S's site"}, "series": ["Guests on S's site in WS2 (P6_3/mmc)", "C on S's site in different crystals"], "results": {"r²SCAN+rVV10": {"method": {"name": "r²SCAN+rVV10 supercell at one k-point, searched from several starting structures in PBEsol, corrected for its size, and set against HSE06's band edges, with the energies of the states that are stable or nearly so from a larger supercell of 114 atoms at four k-points", "program": "VASP 6.6.1 for the supercells and the alignment of the band edges, and our DFT code for the host's permittivities, gap in HSE06 and competing phases, with our own scripts for the search, the relaxations and the size correction", "known_error": "As it's run here, against 16 measured levels of s and p elements on a site (12 in Si or Ge), this method was 0.09 eV off on average, or 7% of the gap (34% at worst), where guessing mid-gap is 31% off. That passed our mark. It gave no value for 2 more. The tests of the method as it's run here weren't blind: the calculation, and our rules for which values count, were refined after results on those cases had been seen, though nothing was fitted to them. Formation energies were checked only for 8 interstitial 3d metals in Si, and were 0.43 eV (16%) from measured ones on average, and mostly too low.", "formation_energies": "They are VASP's, all lowered by 0.01 eV, which is our DFT code's difference from it on single points at a charge of −1, each with its own elements. That is because VASP's PAW files here are lighter."}, "values": {"host_band_gap_in_HSE06_eV": 1.58, "stable_charges": [0, -1], "further_charges_may_be_stable": true, "transition_levels": [{"charges": "0/-1", "above_valence_band_eV": 0.61, "below_conduction_band_eV": 0.97}], "formation_energy_with_fermi_level_at_valence_band_top_eV": {"0": 2.62, "-1": 3.23, "-2": 4.83}, "formation_energy_with_fermi_level_in_mid_gap_eV": 2.44, "growth_for_these_energies": {"favours_the_defect": "most", "chemical_potentials_from_elements_at_0_K_eV": {"C": 0.0, "S": -1.17}, "in_equilibrium_with": ["elemental C", "solid WC from the Materials Project"]}, "unpaired_electrons": {"0": 0, "-1": 1}, "capture_of_a_carrier": {"check_of_the_relaxation_energy": {"method": "r²SCAN+rVV10 in VASP, on its own structures, corrected for each cell's size", "in_the_first_supercell_at_one_k_point_eV": 0.07, "in_114_atoms_with_four_k_points_eV": 0.1}, "charge_before": 0, "captures": "electron", "zero_phonon_line_eV": 0.97, "relaxation_energy_eV": 0.07, "mean_phonon_energy_meV": null, "huang_rhys_factor": null, "classical_barrier_to_nonradiative_capture_eV": null, "emission_peak_if_radiative_eV": 0.9, "emission_width_at_300_K_eV": 0.15}}, "bader_charges": {"method": "Bader's partition of r²SCAN+rVV10's density in our DFT code, on VASP's structures and spins, in units of e. They are usually much smaller than formal charges.", "by_the_cell's_charge": {"0": {"guest": -1.06, "atom_that_it_replaces": -0.73, "nearest_neighbours": [{"element": "W", "count": 3, "mean_charge": 1.55, "in_the_perfect_crystal": 1.46}]}, "−1": {"guest": -1.1, "atom_that_it_replaces": -0.73, "nearest_neighbours": [{"element": "W", "count": 3, "mean_charge": 1.53, "in_the_perfect_crystal": 1.46}]}}}, "second_code": {"method": "Our DFT code repeated the stable states in r²SCAN+rVV10 as single points on VASP's structures and spins, with its own PAW files and its own energies of the elements. It then searched each for a lower electronic state, with the spin free and the atoms held. The structures, the band edges, any change in a larger supercell and any hydrogen-like estimate are taken from the first calculation, so those aren't checked.", "levels_above_valence_band": {"(0/−1)": {"VASP_eV": 0.61, "dft_eV": 0.6, "difference_as_percent_of_the_gap": -0.4}}, "formation_energy_from_the_elements_in_mid_gap": {"VASP_eV": 3.61, "dft_eV": 3.6, "difference_as_percent": -0.2}, "search_by_charge": {"0": "It found no state more than 0.05 eV lower.", "−1": "It found no state more than 0.05 eV lower."}}, "g0w0": {"method": "Our DFT code ran G₀W₀ from r²SCAN, without spin–orbit coupling, on the host's own cell, with a k-mesh of 5×5×2, and on the defect's closed shells, with the supercell's 54 sites and one k-point. A closed shell's quasiparticle gives the level with the atoms held, and our own code corrects that for the cell's size, taking its charge as a point. It also adds the change that treating the layers as dielectric slabs makes to r²SCAN+rVV10's level in that cell. VASP's energy of the relaxation that follows is added where an electron leaves, and subtracted where one arrives. A level that takes several electrons at once is the mean of its steps. These levels weren't converged in the cell's size or checked against measurements, and a d or f level can depend strongly on the functional from which G₀W₀ starts.", "host's_gap_eV": 1.58, "levels": {"(0/−1)": {"r²SCAN+rVV10's_level_as_percent_of_HSE06's_gap": 38, "G₀W₀'s_level_above_its_valence_band_eV": 0.65, "as_percent_of_its_gap": 41, "steps": [{"from_charge": 0, "to_charge": -1, "G₀W₀'s_level_with_the_atoms_held_eV": 0.78, "r²SCAN+rVV10's_relaxation_energy_eV": 0.07, "change_in_a_larger_supercell_eV": -0.06}]}}}}, "HSE06": {"method": {"name": "HSE06 supercell at one k-point, with the atoms relaxed from where r²SCAN+rVV10 left them after a search in PBEsol, and corrected for its size, with r²SCAN+rVV10's changes of energy in a larger supercell of 114 atoms at four k-points", "program": "Our DFT code, after the semilocal runs in VASP 6.6.1, with our own scripts for the search, the relaxations and the size correction", "known_error": "As it's run here, against 18 measured levels of s and p elements on a site (13 in Si or Ge), this method was 0.08 eV off on average, or 9% of the gap (36% at worst), and mostly too high, where guessing mid-gap is 32% off. That passed our mark. The tests of the method as it's run here weren't blind: the calculation, and our rules for which values count, were refined after results on those cases had been seen, though nothing was fitted to them."}, "values": {"host_band_gap_eV": 1.59, "stable_charges": [0, -1], "further_charges_may_be_stable": true, "transition_levels": [{"charges": "0/-1", "above_valence_band_eV": 0.53, "below_conduction_band_eV": 1.06}], "capture_of_a_carrier": {"check_of_the_relaxation_energy": {"method": "r²SCAN+rVV10 in VASP, on its own structures, corrected for each cell's size", "in_the_first_supercell_at_one_k_point_eV": 0.07, "in_114_atoms_with_four_k_points_eV": 0.1}, "charge_before": 0, "captures": "electron", "zero_phonon_line_eV": 1.06, "relaxation_energy_eV": 0.07, "mean_phonon_energy_meV": null, "huang_rhys_factor": null, "classical_barrier_to_nonradiative_capture_eV": null, "emission_peak_if_radiative_eV": 0.99, "emission_width_at_300_K_eV": 0.14}}}, "DD-RSH-CAM": {"method": {"name": "DD-RSH-CAM supercell at one k-point, with the atoms relaxed from where r²SCAN+rVV10 left them after a search in PBEsol, and corrected for its size, with r²SCAN+rVV10's changes of energy in a larger supercell of 114 atoms at four k-points", "program": "Our DFT code, after the semilocal runs in VASP 6.6.1, with our own scripts for the search, the relaxations and the size correction", "known_error": "As it's run here, against 16 measured levels of s and p elements on a site (13 in Si or Ge), this method was 0.10 eV off on average, or 10% of the gap (42% at worst), and mostly too high, where guessing mid-gap is 31% off. That passed our mark. It gave no value for 2 more. The tests of the method as it's run here weren't blind: the calculation, and our rules for which values count, were refined after results on those cases had been seen, though nothing was fitted to them."}, "values": {"host_band_gap_eV": 1.62, "stable_charges": [0, -1], "further_charges_may_be_stable": true, "transition_levels": [{"charges": "0/-1", "above_valence_band_eV": 0.59, "below_conduction_band_eV": 1.03}], "capture_of_a_carrier": {"check_of_the_relaxation_energy": {"method": "r²SCAN+rVV10 in VASP, on its own structures, corrected for each cell's size", "in_the_first_supercell_at_one_k_point_eV": 0.07, "in_114_atoms_with_four_k_points_eV": 0.1}, "charge_before": 0, "captures": "electron", "zero_phonon_line_eV": 1.03, "relaxation_energy_eV": 0.08, "mean_phonon_energy_meV": 62, "huang_rhys_factor": 1.2, "classical_barrier_to_nonradiative_capture_eV": 3.0, "emission_peak_if_radiative_eV": 0.95, "emission_width_at_300_K_eV": 0.18}}}}, "agreement": "The functionals r²SCAN+rVV10, HSE06 and DD-RSH-CAM agree that this defect can turn negative (an acceptor level), and that it is stable at a charge of 0 and −1. A level counts here however deep it is, and needn't dope the crystal. Further charges may be stable in each. The one level that can be compared is (0/−1): r²SCAN+rVV10, HSE06 and DD-RSH-CAM put it 39%, 33% and 36% of the way up their gaps, and differ by 6% of the gap. These results aren't independent: the hybrids start from r²SCAN+rVV10's structures and spins, or from each other's, and try no other charge, and r²SCAN+rVV10 takes HSE06's band edges.", "formation_energy_from_the_elements_in_mid_gap": {"about": "The guest comes from its element at 0 K, and any atom that it replaces returns to its own, so no compound limits their chemical potentials. The Fermi level is in the middle of HSE06's gap, and each method has its own lowest charge there. The elements have r²SCAN's structures and magnetic orders in each method, but for weak moments and moves worth under 0.05 eV, and any change that r²SCAN found in a larger supercell is added in each. Unless it's noted otherwise, the r²SCAN and rev-vdW-DF2 values are VASP's, shifted by our DFT code's difference from it on single points in r²SCAN. The HSE06 value comes from the same code and supercells as its levels, with no dispersion forces. The rev-vdW-DF2 value comes from single points in VASP on r²SCAN's structures and spins, at each charge within 0.5 eV of the lowest in r²SCAN. HSE06's and rev-vdW-DF2's formation energies haven't been checked against measurements.", "r²SCAN+rVV10": {"program": "VASP, shifted towards our DFT code", "charge": -1, "energy_eV": 3.6}, "HSE06": {"program": "our DFT code", "charge": -1, "energy_eV": 3.58, "by_charge_with_fermi_level_at_valence_band_top_eV": {"0": 3.85, "−1": 4.38}}, "rev-vdW-DF2": {"program": "VASP, shifted towards our DFT code", "charge": -1, "energy_eV": 3.6}, "agreement": {"on_the_sign": "they agree", "spread_eV": 0.02, "spread_as_percent_of_the_mean_size": 1}}, "explaining_quantities": {"about": "These are for the first supercell, and the charges that came out stable, except those whose energy is only an estimate. Each functional relaxes from the last one's structure, and stops once it's predicted to gain under 8 meV more (16 in r²SCAN, after its first step), so distances may be a few hundredths of an Å off its own minimum, or still the last one's. One k-point can split bonds that should be equal, by as much as 6% for a soft centre in a narrow gap, and so a splitting of that size doesn't show a real distortion. A guest's move off its site may be false too. Orbitals are Kohn–Sham ones at the supercell's one k-point, which misses the band edges, and count from that functional's own valence-band top with no correction for the cell's charge, so they aren't transition levels. The nearest atoms needn't all be bonded.", "host_band_edges_on_r²SCAN+rVV10's_structure_with_the_mean_potentials_aligned": {"r²SCAN+rVV10": {"valence_band_top_eV": 0.0, "conduction_band_bottom_eV": 1.15}, "HSE06": {"valence_band_top_eV": -0.25, "conduction_band_bottom_eV": 1.33}}, "host_static_permittivity_in_r²SCAN_principal_values": [5.4, 13.3, 13.3], "r²SCAN+rVV10": {"moments_and_shares": "within VASP's atomic spheres", "nearest_atoms_of_the_replaced_atom_Å": {"W": [2.4, 2.41, 2.41]}, "by_charge": {"0": {"no_atom_moved_in_this_functional": true, "nearest_atoms_Å": {"W": [2.01, 2.03, 2.04]}, "guest_off_its_site_Å": 0.58, "largest_move_of_a_host_atom_Å": 0.07, "the_cell's_moment_μB": 0, "highest_filled_orbital": {"eV": -0.46, "percent_on_the_guest": 3}, "lowest_empty_orbital": {"eV": 0.48, "percent_on_the_guest": 18}}, "-1": {"no_atom_moved_in_this_functional": true, "nearest_atoms_Å": {"W": [2.04, 2.05, 2.05]}, "guest_off_its_site_Å": 0.5, "largest_move_of_a_host_atom_Å": 0.09, "the_cell's_moment_μB": 1, "moment_on_the_guest_μB": 0.29, "highest_filled_orbital": {"eV": 0.46, "percent_on_the_guest": 14}, "lowest_empty_orbital": {"eV": 1.21, "percent_on_the_guest": 16}}}}, "HSE06": {"moments_and_shares": "Hirshfeld's and Voronoi's, in our DFT code", "nearest_atoms_of_the_replaced_atom_Å": {"W": [2.39, 2.4, 2.4]}, "by_charge": {"0": {"no_atom_moved_in_this_functional": true, "nearest_atoms_Å": {"W": [2.01, 2.03, 2.03]}, "guest_off_its_site_Å": 0.58, "largest_move_of_a_host_atom_Å": 0.07, "the_cell's_moment_μB": 0, "highest_filled_orbital": {"eV": -0.51, "percent_on_the_guest": 4}, "lowest_empty_orbital": {"eV": 0.83, "percent_on_the_guest": 26}}, "-1": {"no_atom_moved_in_this_functional": true, "nearest_atoms_Å": {"W": [2.04, 2.05, 2.05]}, "guest_off_its_site_Å": 0.5, "largest_move_of_a_host_atom_Å": 0.09, "the_cell's_moment_μB": 1, "moment_on_the_guest_μB": 0.43, "highest_filled_orbital": {"eV": 0.45, "percent_on_the_guest": 19}, "lowest_empty_orbital": {"eV": 1.62, "percent_on_the_guest": 24}}, "-2": {"is_settled": false, "nearest_atoms_Å": {"W": [2.03, 2.03, 2.04]}, "guest_off_its_site_Å": 0.45, "largest_move_of_a_host_atom_Å": 0.12, "the_cell's_moment_μB": 0, "highest_filled_orbital": {"eV": 1.14, "percent_on_the_guest": 23}, "lowest_empty_orbital": {"eV": 1.9, "percent_on_the_guest": 0}}}}, "DD-RSH-CAM": {"moments_and_shares": "Hirshfeld's and Voronoi's, in our DFT code", "nearest_atoms_of_the_replaced_atom_Å": {"W": [2.39, 2.4, 2.4]}, "by_charge": {"0": {"nearest_atoms_Å": {"W": [2.0, 2.02, 2.03]}, "guest_off_its_site_Å": 0.59, "largest_move_of_a_host_atom_Å": 0.08, "the_cell's_moment_μB": 0, "highest_filled_orbital": {"eV": -0.49, "percent_on_the_guest": 4}, "lowest_empty_orbital": {"eV": 0.92, "percent_on_the_guest": 25}}, "-1": {"nearest_atoms_Å": {"W": [2.04, 2.05, 2.05]}, "guest_off_its_site_Å": 0.51, "largest_move_of_a_host_atom_Å": 0.1, "the_cell's_moment_μB": 1, "moment_on_the_guest_μB": 0.43, "highest_filled_orbital": {"eV": 0.45, "percent_on_the_guest": 19}, "lowest_empty_orbital": {"eV": 1.67, "percent_on_the_guest": 24}}, "-2": {"is_settled": false, "nearest_atoms_Å": {"W": [2.04, 2.04, 2.04]}, "guest_off_its_site_Å": 0.45, "largest_move_of_a_host_atom_Å": 0.13, "the_cell's_moment_μB": 0, "highest_filled_orbital": {"eV": 1.12, "percent_on_the_guest": 23}, "lowest_empty_orbital": {"eV": 1.98, "percent_on_the_guest": 0}}}}}, "structure": {"host": {"relaxed_in": "r²SCAN+rVV10", "relaxed_by": "our DFT code", "cell": {"a": 3.17, "c": 12.494}, "sites": [["W", "2c", "1/3", "2/3", 0.25], ["S", "4f", "1/3", "2/3", 0.6249]], "starting_structure": "a measured one from the Crystallography Open Database"}, "defect_in_r²SCAN+rVV10": {"supercell_vectors_Å": [[9.511, 0.0, 0.0], [4.756, 8.237, 0.0], [0.0, 0.0, 12.494]], "the_16_nearest_atoms_from_the_guest_by_charge_Å": {"0": [["W", -1.54, -0.89, 0.94], ["W", 1.56, -0.89, 0.95], ["W", 0.0, 1.8, 0.96], ["S", 0.0, 0.0, 2.61], ["S", 3.14, 0.0, -0.61], ["S", 1.57, 2.72, -0.61], ["S", -1.58, 2.72, -0.62], ["S", 1.57, -2.73, -0.62], ["S", -3.15, 0.0, -0.62], ["S", -1.57, -2.73, -0.62], ["W", 0.01, -3.67, 0.93], ["W", -3.17, 1.84, 0.93], ["W", 3.18, 1.84, 0.93], ["S", -3.18, 0.01, 2.48], ["S", -1.58, -2.76, 2.48], ["S", 3.18, 0.01, 2.48]], "-1": [["W", -1.52, -0.88, 1.03], ["W", 1.54, -0.88, 1.04], ["W", 0.01, 1.77, 1.04], ["S", 0.0, 0.0, 2.7], ["S", -1.57, 2.72, -0.53], ["S", 1.57, -2.72, -0.53], ["S", 1.57, 2.72, -0.53], ["S", 3.14, 0.0, -0.53], ["S", -3.14, 0.0, -0.53], ["S", -1.57, -2.72, -0.53], ["W", -3.17, 1.84, 1.02], ["W", 0.01, -3.66, 1.02], ["W", 3.18, 1.84, 1.02], ["S", -1.58, -0.91, -3.63], ["S", 0.01, 1.83, -3.63], ["S", 1.59, -0.91, -3.63]]}}}, "notes": {"on all the methods": ["Charges from 0 to −2 were calculated, in a supercell of 54 atoms whose images lie 9.5 Å apart. There, at one mean-value k-point, away from Γ, VASP relaxed 21 defect structures with PBEsol, and then, with r²SCAN+rVV10, the best at each charge that the defect held. A relaxation stops, often at its first step in the second functional, once it is predicted to gain under 4 meV more in the first or 8 meV in the second (16 after its first step), and that gain is counted. One that runs out of steps may have up to 50 meV left. The size correction (after Kumagai and Oba) uses a static permittivity of 5.4 to 13.3 by axis. That correction takes the crystal as uniform, and served for the search's comparisons of sites, structures and spins in PBEsol and r²SCAN+rVV10, and for relaxation energies. For the formation energies and levels it was then replaced, in each functional and supercell, by a like correction for a Gaussian charge in a stack of dielectric slabs, one for each layer, with 0.8 Å of vacuum between them and the same overall permittivities. That includes a dipole across the nearest gap between layers, whose size was matched to the far atoms' potentials. None of the tests against measurements used the slabs. Of the structures in PBEsol, 12 began from random distortions, at charges of 0, −1 and −2. Where PBEsol left other forms near the best there, the lowest few were relaxed in r²SCAN+rVV10 too. That stage found no clearly lower state that is counted.", "Only the nearest neighbours are listed, so longer bonds may be left out.", "Every value leaves out spin–orbit coupling, which in r²SCAN+rVV10 narrows the host's gap by 0.05 eV (4%).", "The host was relaxed with its symmetry kept. On a coarser k-mesh that both codes took, VASP's gap with the supercell's PAW files differs from our DFT code's in HSE06 by +0.033 eV (+2.1%), and in DD-RSH-CAM by +0.042 eV (+2.6%). The conduction-band bottom is set by our DFT code's gap, so depths below it from VASP's cells would change by as much against VASP's own.", "DD-RSH-CAM's share of exact exchange comes from the electronic permittivity in r²SCAN, and wasn't made self-consistent. Fitted to the screening in the random-phase approximation on r²SCAN's bands, its inverse range is 1.40 Å⁻¹.", "The search can still miss a lower structure. In 91 settled defects of a random sample, twelve further random starting structures at each charge that they held lowered the least energy at some Fermi level by over 0.1 eV in 11, in r²SCAN's first supercell. The median of those falls was 0.4 eV (17% of the gap), and the largest 1.9 eV. Counting unstable charges too, 27 of 424 states fell by over 0.1 eV. This record's values include no such further random structures.", "To scale any error here, 0.1 eV is 6.3% of this crystal's gap in HSE06. The tests and other runs of ours that the methods' notes cite mostly used earlier builds of the programs."], "on r²SCAN+rVV10": ["Aligned by the mean electrostatic potential, HSE06's valence-band top lies 0.25 eV below r²SCAN+rVV10's, and its conduction-band bottom 0.19 eV above r²SCAN+rVV10's, whose gap is 1.15 eV with the supercell's settings. Unless it is said below, a deep level stays put while those edges move, so its depth changes by that edge's shift.", "With r²SCAN+rVV10, VASP also relaxed the states that are stable or nearly so in a larger supercell, of 114 atoms whose images lie 13.8 Å apart, and corrected them likewise. That changed their energies by +0.06 eV at 0, 0.00 eV at −1 and −0.02 eV at −2. In that cell they and the perfect crystal were last relaxed with four k-points in place of one, which by itself changed their energies by up to 0.02 eV, except that a state with a trapped or a widely spread carrier kept one, and takes that change from a state without it. The results include those changes, while the structures and the relaxation that follows a capture are the first cell's. Any other charge takes the change of the nearest one that was repeated. Counting from the valence-band top, the first cell alone gave (0/−1) at 0.66 eV.", "Where one more hole or electron leaves the structure and the other spins much as they were, the number of such carriers that are taken to move with their band edge grows by at most one, and beyond the stable charges it doesn't fall. ", "At a charge of −1, with one unpaired electron and 47% of the atoms' spin on one C and one W, it has 3 W at 2.05 Å, where S had 3 W at 2.41 Å, and lies 0.5 Å off the site. At a charge of 0, it has 3 W at 2.01 to 2.04 Å, where S had 3 W at 2.41 Å, and lies 0.6 Å off the site.", "At a charge of 0 the defect can capture an electron from the conduction-band bottom, which frees 0.97 eV. The atoms then move, by 0.9 amu^½ Å in mass-weighted distance, and give 0.07 eV to phonons, so the emission peaks at 0.90 eV. They relax too little within the cell for the phonons' energy to be told from noise, but by a classical estimate the band is 0.15 eV wide at half its height at 300 K. As it came, that energy is 61 meV, for a Huang–Rhys factor of 1.2, which is only for information. The two states' parabolas cross 2.7 eV up, which is the classical barrier to capture without light. Any error in HSE06's gap passes into these energies. With so little relaxation the barrier can't be told from noise either. In our tests of an earlier version of this method in GaN, emission peaks were 0.15 to 0.9 eV too low, or 4 to 26% of its gap.", "Each layer's mean position in its plane was held, since in a supercell one defect can make whole layers slide, as it couldn't in a large crystal. No run was made at a positive charge, since the search stops where PBEsol shows no level of the defect's own for more holes, so such a state isn't ruled out.", "At a charge of −2, where it isn't stable, the last carriers may be the band's own, which only so small a cell holds near the defect.", "The chemical potentials rest on energies at 0 K in r²SCAN+rVV10, by our DFT code, of the elements, the host and any competing phases, each relaxed within its symmetry and searched for lower magnetic states in small cells. Those phases were picked from lists of known and predicted crystals by earlier calculations and learned potentials' estimates, so one may have been missed. Unmeasured cells that seem to be only the host with a little of the guest weren't counted."], "on HSE06": ["Our DFT code then relaxed the perfect cell and three of the defect's structures in HSE06, on the same lattice but without dispersion forces. The perfect cell's atoms moved by up to 0.01 Å, which gained 0.04 eV, and the defect's structures were given the same moves beforehand. The valence-band top and the gap of 1.59 eV are HSE06's by our DFT code for the crystal's own cell, whose atoms were relaxed likewise, but on a k-mesh and with its symmetry kept. That widened the gap by 0.01 eV.", "A charge of −2 isn't counted, since its last carriers may belong to the host, and stay near the defect only in so small a cell. But it may be a real state of the defect.", "At each structure's end our DFT code searched for a lower electronic state, with the net spin free. The atoms were held in that search, so it can miss a state that is lower only once they have moved. For the states that count it found none more than 0.03 eV lower.", "With r²SCAN+rVV10, VASP also relaxed the states that are stable or nearly so in a larger supercell, of 114 atoms whose images lie 13.8 Å apart, and corrected them likewise. That changed their energies by +0.06 eV at 0, 0.00 eV at −1 and −0.02 eV at −2. In that cell they and the perfect crystal were last relaxed with four k-points in place of one, which by itself changed their energies by up to 0.02 eV, except that a state with a trapped or a widely spread carrier kept one, and takes that change from a state without it. HSE06 wasn't run in that cell, and its energies at those charges are given the same changes. Any other charge takes the change of the nearest one that was repeated.", "As the Fermi level rises through the gap, the defect's charge seems to go from 0 to −1, then −2. (0/−1) lies 0.53 eV above the valence-band top and 1.06 eV below the conduction-band bottom. (−1/−2) isn't settled, and came out 1.35 eV above the valence-band top and 0.24 eV below the conduction-band bottom. No positive state was found to be stable in the gap.", "Counting from the valence-band top, the study from r²SCAN+rVV10's energies, in HSE06's gap of 1.58 eV on r²SCAN's structure, has (0/−1) at 0.61 eV.", "At a charge of −2, it has 3 W at 2.04 Å, where S had 3 W at 2.40 Å, and lies 0.4 Å off the site. At a charge of −1, with one unpaired electron and 41% of the atoms' spin on one C, it has 3 W at 2.04 Å, where S had 3 W at 2.40 Å, and lies 0.5 Å off the site. At a charge of 0, it has 3 W at 2.02 Å, where S had 3 W at 2.40 Å, and lies 0.6 Å off the site.", "The defect's own relaxation in HSE06 gained 0.00 eV at 0, 0.00 eV at −1 and 0.01 eV at −2.", "At a charge of 0 the defect can capture an electron from the conduction-band bottom, which frees 1.06 eV. The atoms then move, by 0.9 amu^½ Å in mass-weighted distance, and give 0.07 eV to phonons, so the emission peaks at 0.99 eV. They relax too little within the cell for the phonons' energy to be told from noise, but by a classical estimate the band is 0.14 eV wide at half its height at 300 K. As it came, that energy is 60 meV, for a Huang–Rhys factor of 1.2, which is only for information. The two states' parabolas cross 3.4 eV up, which is the classical barrier to capture without light. Any error in HSE06's gap passes into these energies. With so little relaxation the barrier can't be told from noise either. This hybrid's light, as it's calculated here, wasn't checked against measurement.", "Each layer's mean position in its plane was held, since in a supercell one defect can make whole layers slide, as it couldn't in a large crystal. No run was made at a positive charge, since the search stops where PBEsol shows no level of the defect's own for more holes, so such a state isn't ruled out. That near the conduction-band bottom, and at so high a charge, (−1/−2) may not lie in the gap at all, given the error of the correction for the cell's size."], "on DD-RSH-CAM": ["Our DFT code then relaxed the perfect cell and three of the defect's structures in DD-RSH-CAM, on the same lattice but without dispersion forces. The perfect cell's atoms moved by up to 0.01 Å, which gained 0.03 eV, and the defect's structures were given the same moves beforehand. The valence-band top and the gap of 1.62 eV are DD-RSH-CAM's by our DFT code for the crystal's own cell, whose atoms were relaxed likewise, but on a k-mesh and with its symmetry kept. That widened the gap by 0.01 eV. DD-RSH-CAM's share of exact exchange falls from 100% at short range to 9% at long range, which is the inverse of the crystal's electronic permittivity, and is half way between at 0.3 Å. Where a band edge is made of d levels whose shell isn't full, DD-RSH-CAM's gap can be far too wide: by 1 to 3 eV in the monoxides from MnO to NiO (Liu et al., 2020, J. Phys.: Condens. Matter 32, 015502). In our tests it is 0.7 eV too wide in TiO₂, whose shell is empty, and in LiCoO₂, whose cobalt has no moment, it is 6.5 eV where HSE06 gives 4.2.", "A charge of −2 isn't counted, since its last carriers may belong to the host, and stay near the defect only in so small a cell. But it may be a real state of the defect.", "At each structure's end our DFT code searched for a lower electronic state, with the net spin free. The atoms were held in that search, so it can miss a state that is lower only once they have moved. For the states that count it found none more than 0.03 eV lower.", "With r²SCAN+rVV10, VASP also relaxed the states that are stable or nearly so in a larger supercell, of 114 atoms whose images lie 13.8 Å apart, and corrected them likewise. That changed their energies by +0.06 eV at 0, 0.00 eV at −1 and −0.02 eV at −2. In that cell they and the perfect crystal were last relaxed with four k-points in place of one, which by itself changed their energies by up to 0.02 eV, except that a state with a trapped or a widely spread carrier kept one, and takes that change from a state without it. DD-RSH-CAM wasn't run in that cell, and its energies at those charges are given the same changes. Any other charge takes the change of the nearest one that was repeated.", "As the Fermi level rises through the gap, the defect's charge seems to go from 0 to −1, then −2. (0/−1) lies 0.59 eV above the valence-band top and 1.03 eV below the conduction-band bottom. (−1/−2) isn't settled, and came out 1.40 eV above the valence-band top and 0.21 eV below the conduction-band bottom. No positive state was found to be stable in the gap.", "Counting from the valence-band top, the study from r²SCAN+rVV10's energies, in HSE06's gap of 1.6 eV, has (0/−1) at 0.61 eV. That puts (0/−1) 0.97 eV below HSE06's conduction-band bottom.", "At a charge of −2, it has 3 W at 2.04 Å, where S had 3 W at 2.40 Å, and lies 0.5 Å off the site. At a charge of −1, with one unpaired electron and 42% of the atoms' spin on one C, it has 3 W at 2.05 Å, where S had 3 W at 2.40 Å, and lies 0.5 Å off the site. At a charge of 0, it has 3 W at 2.00 to 2.03 Å, where S had 3 W at 2.40 Å, and lies 0.6 Å off the site.", "The defect's own relaxation in DD-RSH-CAM gained 0.01 eV at 0, 0.01 eV at −1 and 0.01 eV at −2.", "At a charge of 0 the defect can capture an electron from the conduction-band bottom, which frees 1.03 eV. The atoms then move, by 0.9 amu^½ Å in mass-weighted distance, and give 0.08 eV to phonons, so the emission peaks at 0.95 eV. By the forces that set off that motion, the phonons' mean energy is 62 meV, and so the Huang–Rhys factor is 1.2. That makes the band 0.16 eV wide at half its height in the cold, and 0.18 eV at 300 K. The two states' parabolas cross 3.0 eV up, which is the classical barrier to capture without light. Any error in DD-RSH-CAM's gap passes into these energies. Stiff modes rule the phonons' mean energy, so the Huang–Rhys factor is a lower bound. This hybrid's light, as it's calculated here, wasn't checked against measurement.", "Each layer's mean position in its plane was held, since in a supercell one defect can make whole layers slide, as it couldn't in a large crystal. No run was made at a positive charge, since the search stops where PBEsol shows no level of the defect's own for more holes, so such a state isn't ruled out. That near the conduction-band bottom, and at so high a charge, (−1/−2) may not lie in the gap at all, given the error of the correction for the cell's size."]}, "run_times": ["HSE06 single point, with a search for lower states, in our DFT code, 2 runs (54 atoms): 15 s each on one H200.", "HSE06 relaxation, with a search for lower states, in our DFT code, 4 runs (54 atoms): 10 to 20 s each on one H200.", "HSE06 band edges of the host in our DFT code, 2 runs (6 atoms): 7 to 10 s each on 16 vCPUs (AMD EPYC, Intel Xeon).", "HSE06 relaxation of the host's own cell in our DFT code (6 atoms): 15 s on 8 vCPUs (AMD EPYC).", "DD-RSH-CAM single point, with a search for lower states, in our DFT code, 2 runs (54 atoms): 21 to 28 s each on one H200.", "DD-RSH-CAM relaxation, with a search for lower states, in our DFT code, 4 runs (54 atoms): 17 to 33 s each on one H200.", "DD-RSH-CAM band edges of the host in our DFT code, 2 runs (6 atoms): 7 to 14 s each on 16 vCPUs (AMD EPYC, Intel Xeon).", "DD-RSH-CAM relaxation of the host's own cell in our DFT code (6 atoms): 13 s on 8 vCPUs (AMD EPYC).", "HSE06 single point of a reference in our DFT code, 2 runs (4 to 32 atoms): 16 to 67 s each on 8 vCPUs (AMD EPYC).", "r²SCAN+rVV10 single point, with a search for lower states, in our DFT code, 3 runs (54 atoms): 47 to 92 s each on 8 vCPUs (Intel Xeon).", "r²SCAN+rVV10 single point of a reference in our DFT code, 2 runs (4 to 32 atoms): 4 to 6 s each on 8 vCPUs (AMD EPYC).", "G₀W₀ of the host in our DFT code (6 atoms): 12 s on 16 vCPUs (Intel Xeon).", "G₀W₀ of a doped supercell in our DFT code (54 atoms): 110 s on 16 vCPUs (Intel Xeon)."]}